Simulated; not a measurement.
{"formula": "SrLa4Al4TiO15", "space_group": "Cmmm", "property": "Seebeck coefficient against doping and temperature", "of": {"carriers": "holes"}, "method": {"name": "Boltzmann equation at a constant relaxation time, on HSE06's bands with spin–orbit coupling, as our own script fitted them to its levels and r²SCAN's", "program": "The DFT code and BoltzTraP2 26.3.1", "known_error": "In our only tests with gaps over 1 eV in r²SCAN, on three oxides and TiCoSb, whose gaps reach 2.2 eV, it fell short of all 14 measured coefficients, typically by a third. Our checks add no k-points between the lines that a note describes, so a value can occasionally be off by several times what they show, above all where many bands cross near an edge, as in a supercell."}, "notes": ["Each mass is that of one parabolic band with as many holes and the same conductivity or Seebeck coefficient.", "The values without an axis are for grains of all orientations side by side.", "While one sign of carrier conducts, the coefficient depends on how the relaxation time changes with energy, and not on its length. The second set of values has scattering in proportion to the density of states, which in doped crystals missed measurements by more, nearly always falling short, and sometimes had the wrong sign.", "Doping only moves the Fermi level in the static crystal's bands, which is crude at 10²¹ per cm³. Phonon drag and polarons are left out, and whether the crystal can be so doped or so heated isn't calculated.", "The remaining notes are on the crystal's structure and ground state.", "In a wide-gap oxide of Ti, V, Nb, Ta, Mo or W, the gap in r²SCAN is typically 0 to 15% below the measured edge of absorption, by our tests."], "caution": "Some of these results are doubtful; see the notes after them.", "values": {"net_doping_per_cm3": [1e+18, 1e+19, 1e+20, 1e+21], "seebeck_coefficient_microvolt_per_K": {"300 K": [696, 499, 306, 131], "600 K": [785, 586, 389, 197], "900 K": [832, 634, 435, 241]}, "seebeck_coefficient_with_scattering_by_density_of_states_microvolt_per_K": {"300 K": [594, 398, 214, 90], "600 K": [722, 524, 329, 153], "900 K": [780, 582, 385, 195]}, "seebeck_coefficient_by_axis_microvolt_per_K": {"a": {"300 K": [681, 484, 292, 124], "600 K": [779, 581, 384, 195], "900 K": [835, 637, 439, 247]}, "b": {"300 K": [676, 478, 286, 111], "600 K": [760, 562, 364, 173], "900 K": [810, 612, 414, 221]}, "c": {"300 K": [744, 545, 347, 156], "600 K": [809, 611, 413, 215], "900 K": [842, 644, 445, 247]}}, "conductivity_over_relaxation_time_1e18_per_ohm_m_s": {"300 K": [0.017, 0.17, 1.6, 15], "600 K": [0.013, 0.13, 1.3, 13], "900 K": [0.011, 0.11, 1.1, 11]}, "conductivity_over_relaxation_time_by_axis_1e18_per_ohm_m_s": {"a": {"300 K": [0.02, 0.2, 1.9, 16], "600 K": [0.015, 0.15, 1.5, 13], "900 K": [0.012, 0.12, 1.2, 12]}, "b": {"300 K": [0.016, 0.16, 1.6, 13], "600 K": [0.011, 0.11, 1.1, 9.6], "900 K": [0.0085, 0.085, 0.84, 7.7]}, "c": {"300 K": [0.013, 0.14, 1.4, 15], "600 K": [0.015, 0.15, 1.5, 15], "900 K": [0.013, 0.14, 1.3, 13]}}, "fermi_level_below_the_valence_band_top_eV": {"300 K": [-0.13, -0.07, -0.01, 0.07], "600 K": [-0.34, -0.22, -0.1, 0.03], "900 K": [-0.57, -0.39, -0.21, -0.02]}, "conductivity_mass_in_electron_masses": {"300 K": [1.7, 1.7, 1.7, 1.9], "600 K": [2.1, 2.1, 2.1, 2.2], "900 K": [2.5, 2.5, 2.5, 2.6]}, "seebeck_mass_in_electron_masses": {"300 K": [4.8, 4.8, 4.9, 5.1], "600 K": [4.8, 4.8, 4.8, 4.7], "900 K": [4.6, 4.6, 4.6, 4.5]}, "highest_power_factor_over_relaxation_time_1e10_W_per_m_K2_s": {"300 K": 26, "600 K": 49, "900 K": 63}, "doping_at_that_power_factor_per_cm3": {"300 K": 7e+20, "600 K": 1e+21, "900 K": 1e+21}, "seebeck_coefficient_at_that_power_factor_microvolt_per_K": {"300 K": 156, "600 K": 197, "900 K": 241}, "gap_of_these_bands_eV": 4.23}, "structure": {"cell": {"a": 5.378, "b": 26.954, "c": 3.822}, "sites": [["Sr", "2a", 0, 0, 0], ["La", "4i", 0, 0.2, 0], ["La", "4i", 0, 0.3973, 0], ["Al", "4j", 0, 0.1013, 0.5], ["Al", "4j", 0, 0.2992, 0.5], ["Ti", "2c", 0.5, 0, 0.5], ["O", "2b", 0.5, 0, 0], ["O", "4f", 0.25, 0.25, 0.5], ["O", "4i", 0, 0.1031, 0], ["O", "4i", 0, 0.2998, 0], ["O", "8q", 0.2485, 0.4478, 0.5], ["O", "8q", 0.2487, 0.3491, 0.5]], "relaxed_in": "r²SCAN", "starting_structure": "a calculated one from the Alexandria database"}, "ground_state": {"method": "r²SCAN", "program": "dft", "energy_above_hull_meV_per_atom": 9, "magnetic_order": "none"}, "notes_on_the_results": {"notes": ["The bands are r²SCAN's, corrected by a fit to HSE06's own levels at 38 k-points. Near the edges the fit misses a point that is left out of it by about 2 meV, on average.", "The bands have a gap of 4.23 eV, against a gap of 3.08 eV in r²SCAN with spin–orbit coupling. HSE06 places f bands only roughly, so these results would be unreliable if the narrow f bands of La lay near a band edge, which this calculation doesn't tell.", "The sums count the calculated bands' states within 1.2 eV of the band edges, with BoltzTraP2's limit on the Fermi function's argument (fd._FD_XMAX) set to 60. For the second set, our script finds the mean squared velocity at each energy in bins of 0.005 meV, on up to eight randomly shifted k-meshes.", "BoltzTraP2 interpolated the bands from 602 k-points that symmetry leaves distinct, and misses further points near the edges by about 1 meV. The crystal's lattice planes lie up to 13.5 Å apart, so each k-point near a band edge was put on a line of 16 across the zone, at right angles to those planes. As a check, the sums were repeated with lines of half as many, and with a Fourier series that is smoother from one line to the next, each time with other random shifts. That changes the given tables of Seebeck coefficients and conductivities by 3% or less, with a coefficient's size taken as at least 86 μV/K and at most 500.", "The highest power factor is sought among the dopings of 10¹⁷ to 10²¹ per cm³ that give the coefficient the carriers' own sign, and leave the Fermi level within 0.5 eV of the gap. At 600 and 900 K it is still rising at one of those limits."]}, "run_times": {"this_property": ["r²SCAN+SOC single point with band energies, 5 runs (25 atoms, 30 k-points): from 25 s (bands at 4 k-points) to 82 s (bands at 74 k-points) on 16 vCPUs (Intel Xeon), summing to 4.2 min.", "Gaussian-process model of a hybrid's correction to the bands, 3 runs: 2 s each on 4 vCPUs (AMD EPYC), summing to 6 s.", "HSE06+SOC single point with band energies, 3 runs (25 atoms, 18 k-points, light settings): from 74 s (bands at 9 k-points) to 3.1 min (bands at 12 k-points) on 32 vCPUs (Intel Xeon), summing to 7.1 min.", "r²SCAN+SOC single point with band energies, 6 runs (25 atoms, 30 k-points): from 47 s (bands at 77 k-points) to 83 s (bands at 76 k-points) on 16 vCPUs (Intel Xeon), summing to 6.2 min.", "BoltzTraP2, band interpolation and Boltzmann transport, 3 runs (25 atoms, 20 bands): from 23 s (335 irreducible k-points) to 33 s (602 irreducible k-points) on 4 vCPUs (AMD EPYC), summing to 88 s.", "Together these used 6.7 vCPU-hours."]}}